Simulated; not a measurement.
{"defect": "interstitial H", "place": "1.5 Å into the amorphous Al₂O₃ from interface 1, the upper (110) face of In₀.₅Ga₀.₅As under Al₂O₃", "stack": "Al₂O₃ on In₀.₅Ga₀.₅As(110)", "series": ["interstitial H in a stack of Al₂O₃ on In₀.₅Ga₀.₅As(110), by its depth at interface 1, the upper (110) face of In₀.₅Ga₀.₅As under Al₂O₃"], "model": "The clean cell has 262 atoms and is 11.8 × 12.5 Å in the plane. It repeats 18 Å of In₀.₅Ga₀.₅As and 12 Å of amorphous Al₂O₃, with no vacuum. The cell is a periodic stack of 18 Å of In₀.₅Ga₀.₅As(110), at its own r²SCAN lattice in the plane, and 12 Å of amorphous Al₂O₃, of about 3.2 g/cm³. The alloy is ordered, with In and Ga in alternate (110) planes, and Ga in the outer ones. The channel's two faces have 8 Ga–O, 4 As–Al, 2 Ga–H and 2 As–H bonds. The film has just enough oxygen to close every shell. The learned potentials NEP89 and PET-MAD melted the film and cooled it over about 110 ps, with restraints that kept the faces' chosen bonds, the layers and a small dipole, and kept it from crystallising. It was chosen from several such quenches for a clean gap and a weak field in the channel, in r²SCAN. r²SCAN made and undid 12 defects in it, to let it settle, and relaxed its atoms and its period. A real interface has many local structures, and this is only one model. Its faces' As was allowed to bond to the film's metal but not to O, which sets a large dipole. Six As and two Ga atoms there are threefold. In HSE06 the film's bands, and probably its defects' levels with them, lie 1.5 eV lower against the channel than on a cation-terminated (001) face, and the barrier for electrons is 1.2 eV in place of 2.8. Measured barriers are nearer the latter.", "method": "Plane-wave PAW DFT in our DFT code, with waves that fade out about a cutoff of 510 eV and end at 561, the one k-point (¼, ¼, ¼) and 0.01 eV of Gaussian smearing. The meta-GGA r²SCAN and the screened hybrid HSE06 each relaxed all the atoms, at a fixed lattice. The learned potential PET-MAD, which knows no charge, relaxed 78 starts near this site and proposed 31 forms. Rough neutral single points, and then the relaxed states' orbitals, suggested which charges could be stable with the Fermi level between about -1.6 and 1.3 eV on HSE06's scale below. No charge past ±4 was tried, nor past ±2 in a cell that differs from the clean one only by an O atom or an added H. r²SCAN relaxed the likeliest forms, and some that were built by rule, with the charge +1, 0 or −1. In each charge that it held, it also relaxed any new form among the lowest two that another learned potential found from those forms and 32 or more distortions. That search had two rounds, whose starts and forms are counted together, repeats included. The second had more and other distortions, and handed up to twice as many forms to r²SCAN. HSE06 relaxed the lowest of them and further starts, with the charge +1, 0 or −1. Each charge's lowest state was then solved again, in every functional, with a free spin and a search for lower electronic states. A charge counts only if it stays at the defect. Its periodic images are removed by this study's own solution of Komsa and Pasquarello's model, with a Gaussian charge and a fitted dipole between layers of calculated permittivity, lined up at the far atoms. As a check, HSE06 relaxed each state again in a cell of twice the area, without that search. A layer's band edges are calculated apart, in the same functional on a k-mesh, and lined up by the potential at its inner atoms. They are the bulk material's, and lack a thin layer's confinement, though a monolayer's are those of the lone sheet. A crystal's have r²SCAN's shift from spin–orbit coupling, which nothing else has, and a glass's lie in the tails of its bands. No energy has vibrations or temperature.", "known_errors": "Against 10 measured levels of dangling bonds at Si and SiC under SiO₂, HSE06 was 0.58 eV off on average (28% of the gap). That failed our check, as it did no better between like cases than predicting no change. On Si its +1/0 levels were on average 0.31 eV too low (28%), and its 0/−1 levels 0.13 eV too high (12%). On SiC those of a C adatom over a second-layer C, which may not be the measured centre, were 2.01 eV too high (62%). Against 46 measured levels of main-group defects in bulk crystals, placed in the middle of such stacks' channels, HSE06 gave a value for 43, and was 0.13 eV off on average (7% of the gap). That missed our marks, but beat predicting no change between like cases. Against 24 measured levels of transition metals placed likewise, HSE06 was 0.18 eV off on average (13% of the gap). That passed our check. Against 9 measured levels in insulators, which are less surely assigned, HSE06 gave a value for 7, and was 0.54 eV off on average (8% of the insulator's calculated gap), mostly too low. That missed our marks, but beat predicting no change between like cases. Against 36 measured valence offsets at insulators, HSE06 was 0.73 eV off on average (36% of their size), mostly too low. That missed our marks, but beat predicting no change between like cases. HSE06's isotropic hyperfine couplings were a median of 22% from 9 measured ones. That missed our marks, but beat predicting no change between like cases. This stack's HSE06 barrier for holes from In₀.₅Ga₀.₅As into amorphous Al₂O₃, as a mean over its interfaces, is 1.04 eV (39%) over one laboratory's measurement. This stack's HSE06 barrier for electrons from the valence edge of In₀.₅Ga₀.₅As into amorphous Al₂O₃, as a mean over its interfaces, is 1.63 eV (48%) under the median of 2 laboratories' measurements. A 4×4 k-mesh moved r²SCAN's formation energies of seven defects by up to 0.03 eV (about 1%) in a stack on Si that is 12 Å wide, and a Si vacancy's by 0.18 eV (about 5%) in one of 11 Å. The search for forms had one round unless the method says two, and it can miss a lower one, above all in a glass. After one round, a harder search put some charge over 0.1 eV lower in r²SCAN in 18 of 70 random defects, by 0.55 eV on average (19% of those formation energies) and up to 1.3. After two, a third round did so in 8 of 50 others, by 0.47 eV on average (23% of those formation energies) and up to 1.0. A state with fewer than two unpaired electrons had our DFT code's light search for lower electronic states, and its standard one lowered none of 180 such states. In 139 defects, VASP's r²SCAN levels on the same structures differed by 0.02 eV on average (0.8% of the first layer's HSE06 gap).", "notes": ["In HSE06's charge −1 one of the stack's own H atoms has left its bond (As103–H112) to form H₂, which makes another defect. Its energy and levels include that reaction.", "The defect may have further levels in its own layer's wider gap, since a charge whose orbital lies in the bands of In₀.₅Ga₀.₅As can't be kept on it here.", "A level within about 1 eV of an edge of amorphous Al₂O₃ may be that of a carrier which the glass traps by itself, beside the defect.", "At a level outside the gap of In₀.₅Ga₀.₅As, one of the two charges would in time give its carrier to those bands. It stays at the defect here, since this thin cell's gap is wider or its own atoms hold it."], "conventions": "Edges, levels and orbitals count from each functional's own valence edge of In₀.₅Ga₀.₅As, where that layer comes nearest to the defect. A formation energy has the Fermi level there, and exchanges atoms with H₂ molecules. Atoms keep their numbers in the clean stack. The near atoms' places count from the defect's centre, with z across the layers. Each is at its periodic image nearest that, so a bond may cross the cell's edge. An IAO charge is an atom's charge in our DFT code's intrinsic atomic orbitals. A distortion includes any shift of whole layers against each other, which so small a cell can exaggerate.", "band_edges_eV": {"HSE06": {"In₀.₅Ga₀.₅As": {"valence": 0.0, "conduction": 0.52}, "amorphous Al₂O₃": {"valence": -4.03, "conduction": 1.41}}, "HISS": {"In₀.₅Ga₀.₅As": {"valence": 0.0, "conduction": 0.84}, "amorphous Al₂O₃": {"valence": -4.62, "conduction": 1.89}}, "TASK": {"In₀.₅Ga₀.₅As": {"valence": 0.0, "conduction": 0.83}, "amorphous Al₂O₃": {"valence": -3.69, "conduction": 2.42}}, "r²SCAN": {"In₀.₅Ga₀.₅As": {"valence": 0.0, "conduction": 0.19}, "amorphous Al₂O₃": {"valence": -3.41, "conduction": 0.96}}, "G₀W₀ from HSE06, in the bulk crystal, on HSE06's scale, with no like correction to the defect's levels": {"known_error": "G₀W₀'s edges aren't shown to be better than the hybrids'. It has no vertex terms or vibrations, its gap of Si is 1.41 eV, or 26% over the 1.12 measured at room temperature, and a start from r²SCAN made seven crystals' gaps 6 to 15% narrower.", "In₀.₅Ga₀.₅As": {"valence": -0.53, "conduction": 0.14}}}, "lowest held charges as the Fermi level rises through the gap of In₀.₅Ga₀.₅As": {"HSE06": ["+1"], "HISS": ["+1", "−1"], "TASK": ["+1", "−1"], "r²SCAN": ["+1"]}, "charge_transition_levels": [{"charges": "+1/0", "eV": {"HSE06": 2.06, "HISS": 2.13, "TASK": 1.86, "r²SCAN": 1.65}, "against In₀.₅Ga₀.₅As": {"over the conduction edge": ["HSE06", "HISS", "TASK", "r²SCAN"]}, "in_HSE06": {"both_charges_can_be_the_lowest": false, "that without the shift of the whole In₀.₅Ga₀.₅As against the rest": 17.3, "note": "The two charges differ in their bonds, so the distortion and any relaxation energy include that rebonding, which may have a barrier.", "from the edges of In₀.₅Ga₀.₅As, eV": {"over_valence": 2.06, "under_conduction": -1.54}, "from the edges of amorphous Al₂O₃, eV": {"over_valence": 6.09, "under_conduction": -0.66}, "eV in a cell of twice the area": 2.06}}, {"charges": "+1/−1", "eV": {"HSE06": 0.64, "HISS": 0.76, "TASK": 0.29, "r²SCAN": 0.32}, "against In₀.₅Ga₀.₅As": {"over the conduction edge": ["HSE06", "r²SCAN"], "in the gap": ["HISS", "TASK"]}, "in_HSE06": {"both_charges_can_be_the_lowest": true, "that without the shift of the whole In₀.₅Ga₀.₅As against the rest": 18.3, "note": "The two charges differ in their bonds, so the distortion and any relaxation energy include that rebonding, which may have a barrier.", "from the edges of In₀.₅Ga₀.₅As, eV": {"over_valence": 0.64, "under_conduction": -0.12}, "from the edges of amorphous Al₂O₃, eV": {"over_valence": 4.67, "under_conduction": 0.77}, "eV in a cell of twice the area": 0.59}}, {"charges": "0/−1", "eV": {"HSE06": -0.78, "HISS": -0.6, "TASK": -1.28, "r²SCAN": -1.01}, "against In₀.₅Ga₀.₅As": {"under the valence edge": ["HSE06", "HISS", "TASK", "r²SCAN"]}, "in_HSE06": {"both_charges_can_be_the_lowest": false, "mass_weighted_distortion_angstrom_root_u": 13.7, "note": "The two charges differ in their bonds, so the distortion and any relaxation energy include that rebonding, which may have a barrier.", "from the edges of In₀.₅Ga₀.₅As, eV": {"over_valence": -0.78, "under_conduction": 1.3}, "from the edges of amorphous Al₂O₃, eV": {"over_valence": 3.25, "under_conduction": 2.19}, "at the fixed atoms of charge 0": {"vertical_level_eV": 0.74, "relaxation_energy_eV": 1.52}, "eV in a cell of twice the area": -0.88}}], "U = E(q+1) + E(q−1) − 2E(q), in eV, by q": {"0": {"HSE06": -2.85, "HISS": -2.72, "TASK": -3.15, "r²SCAN": -2.67}}, "charge_states": [{"charge": "+1", "formation_energy_eV": {"HSE06": -1.01, "HISS": -1.07, "r²SCAN": -0.72}, "in_HSE06": {"net_spin_moment_mu_B": 0, "atoms": [{"atom": "H263", "bonds_angstrom": {"O217": 1.008}, "iao_charge": 0.34}, {"atom": "Al127", "bonds_angstrom": {"O248": 1.772, "O229": 1.808, "O150": 1.818, "O196": 1.818, "O200": 2.15}, "iao_charge": 1.34, "iao_charge_in_the_clean_stack": 1.31}, {"atom": "O239", "bonds_angstrom": {"Al201": 1.766, "Al225": 1.832, "Al173": 2.187}, "bond_angles_degrees": [86.6, 129.5, 140.1], "iao_charge": -0.9, "iao_charge_in_the_clean_stack": -0.89}, {"atom": "O150", "bonds_angstrom": {"Al143": 1.773, "Al127": 1.818, "Al123": 1.989}, "bond_angles_degrees": [93.2, 115.6, 140.1], "iao_charge": -0.9, "iao_charge_in_the_clean_stack": -0.89}, {"atom": "Al167", "bonds_angstrom": {"O151": 1.728, "O159": 1.757, "O130": 1.76, "O214": 1.787}, "bond_angles_degrees": [91.3, 96.8, 105.7, 109.7, 117.6, 137.3], "iao_charge": 1.38, "iao_charge_in_the_clean_stack": 1.34}, {"atom": "Al168", "bonds_angstrom": {"O262": 1.725, "O187": 1.746, "O227": 1.747, "O199": 1.797}, "bond_angles_degrees": [98.3, 105.7, 107.9, 107.9, 112.2, 122.1], "iao_charge": 1.37, "iao_charge_in_the_clean_stack": 1.34}, {"atom": "O217", "bonds_angstrom": {"H263": 1.008, "Al125": 1.763, "Al210": 1.807}, "bond_angles_degrees": [105.4, 107.9, 116.8], "iao_charge": -0.8, "iao_charge_in_the_clean_stack": -0.91}, {"atom": "O187", "bonds_angstrom": {"Al168": 1.746, "Al148": 1.803, "Al238": 1.805}, "bond_angles_degrees": [96.4, 118.4, 129.7], "iao_charge": -0.9, "iao_charge_in_the_clean_stack": -0.87}], "new_bonds_angstrom": {"As99–Al189": 2.51, "Al123–O150": 1.99, "Al173–O239": 2.19, "Al210–O262": 2.14, "O217–H263": 1.01}, "broken_bonds_angstrom": {"Al127–O239": 3.24, "O150–Al167": 2.87, "Al168–O217": 3.47, "O187–Al189": 2.98, "Al234–O245": 2.59, "Al238–O262": 3.26}, "largest_move_of_a_host_atom_angstrom": {"within 5 Å": 1.16, "beyond": 0.94}, "included_correction_for_periodic_images_eV": 0.04, "near_atoms_angstrom": {"O113": [1.91, 0.47, -0.87], "H112": [-1.41, 1.49, -1.13], "Ga104": [0.99, -0.7, -2.09], "O199": [-0.54, -1.87, 1.63], "Al147": [2.56, -0.57, 0.52], "O246": [-2.54, 0.09, 0.89], "O193": [2.05, -1.9, -0.6], "As103": [-0.7, 1.44, -2.46], "Al125": [-2.21, -1.57, 1.15], "Al173": [0.19, -0.8, 2.85], "Al250": [-2.25, 1.83, 0.87], "O138": [1.94, -1.12, 2.17], "O176": [2.57, 1.35, 1.26], "O254": [0.39, 1.0, 3.11], "As105": [-0.76, -2.51, -2.17], "O211": [-1.18, 3.26, 1.02], "H263": [-2.29, -2.73, -0.81], "O217": [-2.96, -2.6, -0.07], "Al168": [-0.16, -3.62, 1.72], "O239": [-1.73, -0.2, 3.72], "O262": [-1.36, -4.41, 0.76], "O187": [1.44, -4.24, 1.42], "Al201": [-0.84, 1.11, 4.51], "O214": [0.44, -1.77, 4.36], "Al225": [-3.53, -0.37, 3.41], "O227": [-0.67, -4.2, 3.29], "Al210": [-3.48, -4.09, 0.83], "O159": [2.81, -0.65, 4.75], "Al167": [1.28, -0.8, 5.61], "Al238": [1.62, -5.61, 0.25], "Al123": [-0.64, -3.19, 4.87], "O130": [0.31, 0.65, 5.82], "Al148": [2.7, -4.8, 2.58], "O248": [-2.41, -3.15, 4.75], "O200": [-4.36, -1.59, 4.62], "O150": [-1.09, -2.14, 6.49], "Al127": [-2.87, -2.09, 6.09], "O151": [1.58, -0.91, 7.31], "O229": [-3.6, -0.65, 6.9], "Al143": [-0.7, -2.07, 8.22], "O196": [-3.7, -3.46, 6.94]}}, "change of HSE06's formation energy in a cell of twice the area, eV": 0.0, "higher_forms_without_the_electronic_search": {"r²SCAN": [{"eV_higher": 0.32, "net_spin_moment_mu_B": 0, "new_bonds_angstrom": {"As105–H263": 1.51, "H110–Al204": 1.94, "Al123–O150": 2.06}, "broken_bonds_angstrom": {"O150–Al167": 2.59, "Al168–O217": 2.92}}, {"eV_higher": 0.41, "net_spin_moment_mu_B": 0, "new_bonds_angstrom": {"As105–H263": 1.5}}, {"eV_higher": 0.93, "net_spin_moment_mu_B": 0, "new_bonds_angstrom": {"O193–H263": 0.98}, "broken_bonds_angstrom": {"Ga104–O113": 3.67}}, {"eV_higher": 0.98, "net_spin_moment_mu_B": 0, "new_bonds_angstrom": {"O193–H263": 0.97}, "broken_bonds_angstrom": {"Ga104–O113": 3.67}}, {"eV_higher": 1.07, "net_spin_moment_mu_B": 0, "new_bonds_angstrom": {"O193–H263": 0.98}}, {"eV_higher": 1.39, "net_spin_moment_mu_B": 0, "new_bonds_angstrom": {"As102–Al189": 2.42, "O176–Al222": 1.88, "Al189–O232": 1.95, "O193–H263": 0.96, "Al242–O245": 1.9}, "broken_bonds_angstrom": {"Ga104–O113": 3.38, "Al147–O176": 3.37, "O187–Al189": 3.25, "Al189–O193": 3.13, "Al234–O245": 3.19}}]}}, {"charge": "0", "formation_energy_eV": {"HSE06": 1.06, "HISS": 1.06, "r²SCAN": 0.93}, "in_HSE06": {"net_spin_moment_mu_B": 1, "atoms": [{"atom": "H263", "bonds_angstrom": {"Ga104": 1.657}, "iao_charge": -0.22}, {"atom": "As105", "bonds_angstrom": {"Ga106": 2.5, "Ga104": 2.639, "In94": 2.671}, "bond_angles_degrees": [104.0, 120.0, 127.4], "iao_charge": -0.09, "iao_charge_in_the_clean_stack": -0.25}, {"atom": "As93", "bonds_angstrom": {"Ga82": 2.485, "In88": 2.573, "In85": 2.622}, "bond_angles_degrees": [101.0, 101.7, 105.9], "iao_charge": -0.22, "iao_charge_in_the_clean_stack": -0.2}, {"atom": "Ga104", "bonds_angstrom": {"H263": 1.657, "O113": 1.97, "O193": 2.14, "As105": 2.639, "As103": 2.655}, "iao_charge": 0.48, "iao_charge_in_the_clean_stack": 0.46}], "new_bonds_angstrom": {"Ga104–O193": 2.14, "Ga104–H263": 1.66}, "broken_bonds_angstrom": {"As93–Ga104": 2.97}, "largest_move_of_a_host_atom_angstrom": {"within 5 Å": 0.84, "beyond": 0.24}, "hirshfeld_spins": {"As105": 0.67}, "hyperfine_couplings_MHz": [{"atom": "As105", "isotope": "As-75", "isotropic": 29.8, "principal_values": [-197.1, -194.9, 481.5]}, {"atom": "As93", "isotope": "As-75", "isotropic": 214.8, "principal_values": [190.1, 194.8, 259.5]}, {"atom": "In85", "isotope": "In-115", "isotropic": 136.3, "principal_values": [122.6, 124.3, 161.9]}, {"atom": "As79", "isotope": "As-75", "isotropic": 6.8, "principal_values": [-3.2, -2.7, 26.2]}], "localised_orbitals": [{"eV": 0.75, "spin": "down", "filling": 0.0, "share_on_the_near_atoms": 0.56, "largest_shares": {"As105": 0.51}}], "included_correction_for_periodic_images_eV": 0.0, "near_atoms_angstrom": {"H263": [0.0, 0.0, 0.0], "Ga104": [0.73, -0.39, -1.43], "O199": [-0.53, -1.91, 1.72], "O113": [2.42, 0.49, -0.94], "O193": [1.88, -1.84, -0.36], "Al147": [2.66, -0.5, 0.57], "H112": [-1.6, 1.93, -1.32], "O246": [-2.65, -0.1, 0.99], "Al250": [-2.28, 1.61, 0.95], "Al173": [0.45, -0.96, 2.77], "As103": [-0.73, 1.55, -2.49], "O176": [2.45, 1.27, 1.35], "Al125": [-2.25, -1.71, 1.34], "O254": [0.18, 0.77, 3.17], "O138": [2.12, -1.16, 2.26], "O211": [-1.21, 3.01, 1.08], "As105": [-0.66, -2.43, -2.37], "As93": [1.64, -0.36, -4.26], "Ga106": [0.41, -4.68, -2.59], "In94": [-2.49, -2.39, -4.31], "In85": [3.36, 1.61, -4.37], "In88": [3.2, -2.39, -4.53], "Ga82": [0.44, -0.35, -6.43]}}, "change of HSE06's formation energy in a cell of twice the area, eV": -0.01}, {"charge": "−1", "formation_energy_eV": {"HSE06": 0.27, "HISS": 0.46, "r²SCAN": -0.08}, "in_HSE06": {"net_spin_moment_mu_B": 0, "atoms": [{"atom": "H263", "bonds_angstrom": {"H112": 0.751}, "iao_charge": 0.0}, {"atom": "As103", "bonds_angstrom": {"Al250": 2.44, "Ga107": 2.441, "Ga104": 2.622, "In91": 2.655}, "bond_angles_degrees": [102.3, 105.7, 109.0, 109.2, 109.4, 120.3], "iao_charge": -0.27, "iao_charge_in_the_clean_stack": -0.03}, {"atom": "H112", "bonds_angstrom": {"H263": 0.751}, "iao_charge": 0.06, "iao_charge_in_the_clean_stack": -0.04}, {"atom": "Al127", "bonds_angstrom": {"O248": 1.806, "O229": 1.825, "O239": 1.827, "O150": 1.845, "O200": 2.266}, "iao_charge": 1.34, "iao_charge_in_the_clean_stack": 1.31}, {"atom": "O196", "bonds_angstrom": {"Al216": 1.666, "Al149": 1.727}, "bond_angles_degrees": [126.5], "iao_charge": -0.94, "iao_charge_in_the_clean_stack": -0.91}, {"atom": "O237", "bonds_angstrom": {"Al154": 1.847, "Al205": 1.925, "Al225": 2.114}, "bond_angles_degrees": [88.9, 90.8, 168.4], "iao_charge": -0.91, "iao_charge_in_the_clean_stack": -0.92}, {"atom": "Al250", "bonds_angstrom": {"O185": 1.763, "O246": 1.808, "O211": 1.859, "As103": 2.44}, "bond_angles_degrees": [83.5, 105.9, 110.1, 114.8, 118.9, 120.0], "iao_charge": 1.11, "iao_charge_in_the_clean_stack": 1.34}], "new_bonds_angstrom": {"As103–Al250": 2.44, "H112–H263": 0.75, "Al225–O237": 2.11}, "broken_bonds_angstrom": {"As103–H112": 2.8, "Al127–O196": 2.66, "O237–Al250": 3.06}, "largest_move_of_a_host_atom_angstrom": {"within 5 Å": 2.38, "beyond": 0.3}, "included_correction_for_periodic_images_eV": 0.06, "near_atoms_angstrom": {"H112": [0.19, 0.59, 0.18], "H263": [-0.12, 0.62, 0.87], "O113": [2.19, 0.45, -1.0], "Ga104": [0.94, -0.46, -2.23], "O199": [-0.48, -1.84, 1.59], "Al250": [-2.01, 1.56, -0.15], "O246": [-2.57, 0.0, 0.57], "Al147": [2.64, -0.58, 0.47], "O193": [1.94, -1.91, -0.43], "As103": [-0.8, 1.51, -2.27], "Al125": [-2.18, -1.57, 1.14], "Al173": [0.48, -0.98, 2.75], "O176": [2.52, 1.24, 1.28], "As105": [-0.74, -2.35, -2.02], "O254": [0.29, 0.76, 3.15], "O138": [2.13, -1.19, 2.21], "O211": [-1.33, 2.9, 0.94], "O185": [-3.71, 1.74, -0.58], "Ga107": [0.39, 3.63, -2.4], "O237": [-3.29, 1.88, 2.6], "O239": [-2.06, -0.22, 4.47], "Al225": [-3.62, -0.05, 3.42], "Al205": [-2.69, 3.64, 2.12], "In91": [-2.54, 1.71, -4.27], "O248": [-2.28, -3.03, 4.75], "Al127": [-2.45, -1.5, 5.71], "Al154": [-4.37, 2.64, 3.9], "O200": [-4.42, -1.54, 4.58], "O150": [-0.81, -1.82, 6.49], "O229": [-3.56, -0.64, 6.87], "O196": [-3.68, -3.57, 6.86], "Al216": [-5.27, -3.87, 6.47], "Al149": [-2.83, -4.18, 8.23]}}, "change of HSE06's formation energy in a cell of twice the area, eV": -0.11, "higher_forms_without_the_electronic_search": {"r²SCAN": [{"eV_higher": 0.12, "net_spin_moment_mu_B": 0, "new_bonds_angstrom": {"Al225–O246": 2.26, "Al250–H263": 1.64}}, {"eV_higher": 0.21, "net_spin_moment_mu_B": 0, "new_bonds_angstrom": {"H110–Al204": 1.89, "Al125–H263": 1.64, "Al225–O246": 1.98, "Al240–H263": 1.81}, "broken_bonds_angstrom": {"Al240–O246": 2.91}}, {"eV_higher": 0.36, "net_spin_moment_mu_B": 0, "new_bonds_angstrom": {"Al250–H263": 1.65}, "broken_bonds_angstrom": {"As103–Ga104": 3.3}}, {"eV_higher": 0.59, "net_spin_moment_mu_B": 0, "new_bonds_angstrom": {"Al147–H263": 1.92, "Al173–H263": 1.75, "O176–Al222": 2.11}}, {"eV_higher": 1.07, "net_spin_moment_mu_B": 0, "new_bonds_angstrom": {"Ga104–H263": 1.7}, "broken_bonds_angstrom": {"As93–Ga104": 3.07}}, {"eV_higher": 1.78, "net_spin_moment_mu_B": 0, "new_bonds_angstrom": {"Al168–H263": 1.64, "Al189–H263": 1.83}}]}}], "agreement_of_the_functionals": {"formation_energies_of_one_sign": "2 of 3"}, "run_times": ["r²SCAN relaxation in our DFT code (262 atoms): 150 s on 16 vCPUs (AMD EPYC).", "search of the defect's forms with the learned potential PET-MAD, 2 runs (263 atoms): 571 to 613 s each on 16 vCPUs (AMD EPYC).", "r²SCAN single point with a search for lower states in our DFT code (262 atoms): 126 s on 32 vCPUs (AMD EPYC).", "r²SCAN rough single points on the proposed forms in our DFT code, 8 runs (263 atoms): 232 to 325 s each on 16 vCPUs (AMD EPYC 9755, Intel Xeon 6975P-C, Intel Xeon Platinum 8488C).", "r²SCAN relaxation in our DFT code, 33 runs (262 to 263 atoms): 15 to 41 s each on one H100.", "relaxations with a learned potential, and not DFT, 5 runs (263 atoms): 9 to 17 s each on one shared H100.", "r²SCAN single point with a search for lower states in our DFT code, 5 runs (263 atoms): 16 to 24 s each on one H100.", "HSE06 relaxation in our DFT code, 2 runs (262 to 524 atoms): 30 to 64 s each on one H200.", "HSE06 single point with a search for lower states in our DFT code (262 atoms): 59 s on one H200.", "HSE06 relaxation in our DFT code, 7 runs (263 to 525 atoms): 24 to 142 s each on one H100.", "HSE06 single point with a search for lower states in our DFT code, 4 runs (263 atoms): 55 to 70 s each on one H100.", "HISS single point with a search for lower states in our DFT code, 4 runs (262 to 263 atoms): 71 to 85 s each on one H100.", "TASK single point with a search for lower states in our DFT code, 3 runs (263 atoms): 15 to 20 s each on one H100.", "TASK single point with a search for lower states in our DFT code (262 atoms): 118 s on 32 vCPUs (AMD EPYC)."]}